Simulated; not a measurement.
{"formula": "SrPTe3", "space_group": "P2_1/c", "property": "point defect", "of": {"defect": "Sr vacancy"}, "method": {"name": "HSE06 supercell at one k-point, with the atoms held where r²SCAN+rVV10 left them after a search in PBEsol, and corrected for its size", "program": "VASP 6.6.1, with our DFT code for the band gap and the permittivities, and pydefect 0.10.1 for the correction"}, "notes": ["Charges from +2 to −2 were calculated, in a supercell of 60 atoms whose images lie 11.2 Å apart. There, at one mean-value k-point, away from Γ, VASP relaxed 17 defect structures with PBEsol, and then, with r²SCAN+rVV10, the best at each charge that the defect held. A relaxation stops, often at its first step in the second functional, once it is predicted to gain under 4 meV more in the first or 8 meV in the second, and that gain is counted. One that runs out of steps may have up to 50 meV left. The size correction (after Kumagai and Oba) uses a static permittivity of 11.3 to 13.6 by axis.", "Only the nearest neighbours are listed, so longer bonds may be left out.", "The remaining notes are on the crystal's structure and ground state.", "The gap in r²SCAN+rVV10 is typically 20 to 30% too narrow, by our tests."], "caution": "Some of these results are doubtful; see the notes after them.", "structure": {"cell": {"a": 7.653, "b": 8.181, "c": 12.729, "beta": 124.59}, "sites": [["Sr", "4e", 0.2223, 0.1022, 0.2546], ["P", "4e", 0.1124, 0.6027, 0.0591], ["Te", "4e", 0.1226, 0.1913, 0.9482], ["Te", "4e", 0.2696, 0.715, 0.9503], ["Te", "4e", 0.3774, 0.0102, 0.7705]], "relaxed_in": "r²SCAN+rVV10", "starting_structure": "a calculated one from the Alexandria database"}, "values": {"host_band_gap_eV": 1.85, "stable_charges": [0, -2], "further_charges_may_be_stable": true, "transition_levels": [{"charges": "0/-2", "above_valence_band_eV": 0.65, "below_conduction_band_eV": 1.2}]}, "ground_state": {"method": "r²SCAN+rVV10", "program": "our DFT code", "energy_above_hull_meV_per_atom": 32, "magnetic_order": "none"}, "notes_on_the_results": {"notes": ["VASP then ran HSE06 on four of the defect's structures and on the perfect cell, with the atoms held. Those are the states that were stable in r²SCAN or might become so, and the hybrid hasn't tested any other charge. The valence-band top is the perfect cell's highest level, moved by r²SCAN's step from its k-point to the true top, and the gap of 1.9 eV is HSE06's by our DFT code. These values leave out spin–orbit coupling, which narrows the ground state's gap by 0.06 eV.", "As the Fermi level rises through the gap, the defect's charge goes from 0 to −2. (0/−2) lies 0.65 eV above the valence-band top and 1.20 eV below the conduction-band bottom. It takes more than one electron at once, but there the charge −1 lies 0.04 eV higher, so near that a negative U isn't shown. No positive state was found to be stable in the gap (though the crossing (+2/0) lies only 0.04 eV inside the valence band).", "Counting from the valence-band top, the study from r²SCAN+rVV10's energies, in the same gap, has (0/−1) at 0.66 eV; (−1/−2) at 0.69 eV.", "At a charge of 0, one Te atom nearby moves 1.1 Å towards the site, and then has 1 P at 2.65 Å and 1 Te at 2.89 Å. At a charge of −2, its 8 nearest Te (at first 3.35 to 3.67 Å away) move by up to 0.1 Å outwards and 0.2 Å inwards.", "The study in r²SCAN has these doubts, which the hybrid hasn't tested. Two or more of the vacancy's holes can bond the anions around it in many ways, and the search began from few of those. In our tests on cations' vacancies a wider one lowered some states by over 1 eV, and changed the stable charges of 25 of 38, mostly by adding a positive one low in the gap. So at the charges that hold that many holes the energy may be too high, and a stable charge or a level may be missing or wrong."], "on_the_method": {"known_error": "This sort of defect wasn't checked systematically, but donors' levels deeper than 0.1 eV were 0.3 eV from measured ones on average, and anion vacancies' 0.5 eV."}}, "run_times": {"this_property": ["Our DFT code, r²SCAN single point (20 atoms, 18 k-points): 14 s on 4 vCPUs (Intel Xeon).", "Our DFT code, r²SCAN single point (20 atoms, 60 k-points): 16 s on 16 vCPUs (AMD EPYC).", "Our DFT code, r²SCAN single point with band energies, 4 runs (20 atoms): from 18 s (36 k-points, bands at 4 k-points) to 29 s (18 k-points, bands at 70 k-points) on 16 vCPUs, summing to 96 s.", "Our DFT code, r²SCAN single point with band energies (20 atoms, 18 k-points, bands at 8 k-points): 21 s on 4 vCPUs (Intel Xeon).", "Our DFT code, HSE06 single point with band energies (20 atoms, 24 k-points, bands at 6 k-points): 9.5 min on 32 vCPUs (Intel Xeon).", "Our DFT code, r²SCAN DFPT Γ-point phonons, permittivity and Born charges with their ground state (20 atoms, 24 k-points, further k-points of its own for the field's response): 1.8 min on 16 vCPUs (AMD EPYC).", "pydefect, finite-size charge corrections, 20 runs: 2 to 3 s each on 4 vCPUs (AMD EPYC), summing to 53 s.", "Its runs, timed or not, include those on the perfect crystal, and the semilocal search for the defect's structures."]}}